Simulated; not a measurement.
{"formula": "Y2Ti4In3C3", "space_group": "C2/c", "property": "plasma frequency and Fermi velocity", "method": {"name": "r²SCAN", "program": "The DFT code and BoltzTraP2 26.3.1", "known_error": "In our tests on 28 metals, its plasma frequencies missed the measured ones by 13% in the median and were mostly too high, most of all in the magnets Fe and FeSn, at 1.7 and 2.6 times the measured."}, "notes": ["BoltzTraP2 interpolated the bands from 2913 irreducible k-points. The sums over the Fermi surface are at 300 K, without spin–orbit coupling. The plasma frequency is Drude's, unscreened. All electrons are taken to have one mean free path λ, which isn't calculated. Correlations that make electrons heavier are left out."], "structure": {"cell": {"a": 9.876, "b": 5.712, "c": 14.734, "beta": 103.09}, "sites": [["Y", "8f", 0.0437, 0.0803, 0.892], ["Ti", "8f", 0.1074, 0.4061, 0.0721], ["Ti", "8f", 0.2308, 0.4217, 0.4279], ["In", "4e", 0, 0.4448, 0.25], ["In", "8f", 0.2362, 0.152, 0.251], ["C", "4c", 0.25, 0.25, 0], ["C", "8f", 0.0888, 0.2661, 0.5001]], "relaxed_in": "r²SCAN", "starting_structure": "a calculated one from the Open Quantum Materials Database"}, "values": {"plasma_frequency_eV": 2.42, "rms_fermi_velocity_1e5_m_per_s": 3.15, "resistivity_times_mean_free_path_1e-16_ohm_m2": 27.6, "lowest_plasma_frequency_eV": 1.21, "highest_plasma_frequency_eV": 2.91, "resistivity_times_mean_free_path_along_best_axis_1e-16_ohm_m2": 19.0, "resistivity_times_mean_free_path_along_worst_axis_1e-16_ohm_m2": 99.9}, "ground_state": {"method": "r²SCAN", "program": "dft", "energy_above_hull_meV_per_atom": 85, "magnetic_order": "none"}, "notes_on_the_results": {"notes": ["The plasma frequency is 2.91 eV along a, 2.76 along b and 1.21 normal to the ab plane, with a root mean square of 2.42. On their own k-mesh, these sums have 0.38 states per eV and atom at the Fermi level.", "The resistivity times λ is 19.0 × 10⁻¹⁶ Ω m² along a, 21.7 along b and 99.9 normal to the ab plane, with a harmonic mean of 27.6."]}, "run_times": {"this_property": ["r²SCAN single point with band energies, 12 runs (24 atoms, 120 k-points): from 39 s (bands at 320 k-points) to 3.1 min (bands at 558 k-points) on 16 vCPUs, summing to 19 min.", "BoltzTraP2, band interpolation and Boltzmann transport, 5 runs (24 atoms, 9 bands): from 3 s (164 irreducible k-points) to 61 s (2,913 irreducible k-points) on 4 vCPUs (AMD EPYC), summing to 80 s.", "Together these used 5.2 vCPU-hours."]}}